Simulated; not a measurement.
{"formula": "LiTaO3", "space_group": "R-3c", "property": "phonon spectrum", "method": {"name": "harmonic phonons by finite displacements in r²SCAN", "program": "Our DFT code for the forces and phonopy 4.13 for the interpolation, with our own scripts for the force constants and sums", "known_error": "In our tests of r²SCAN, 11 of 136 crystals with a measured structure had an imaginary mode, and in 7 crystals whose lowest mode was at 20i to 73i cm⁻¹, VASP's lay within 9 cm⁻¹ of it."}, "notes": ["The force constants are from frozen waves at 8 distinct wavevectors, on a superlattice that is at least 15 Å across.", "The LO–TO splitting is from Born charges and ε∞ found by perturbation theory in our DFT code with r²SCAN.", "The zone's boundary is listed only where a wave doubles the cell.", "The dispersion's lines are in the reciprocal axes of the conventional cell, and run from Γ up to the wave that doubles the primitive cell. A point with * is interpolated, which is least sure for the lowest branches, and can make a real mode imaginary. At ζ = 0 the longitudinal modes have their shift for that direction.", "A negative frequency is an imaginary one.", "Wavevectors q are in the reciprocal axes of the conventional cell.", "The values leave out spin–orbit coupling.", "The remaining notes are on the crystal's structure and ground state.", "In a wide-gap oxide of Ti, V, Nb, Ta, Mo or W, the gap in r²SCAN is typically 0 to 15% below the measured edge of absorption, by our tests."], "caution": "Some of these results are doubtful; see the notes after them.", "values": {"has_imaginary_modes": true, "most_imaginary_frequency_cm-1": -172, "most_imaginary_at": "Γ", "highest_frequency_cm-1": 917, "optical_frequencies_at_gamma_cm-1": [-172, -94, 102, 102, 147, 192, 192, 204, 204, 236, 325, 325, 396, 398, 432, 432, 438, 441, 441, 497, 497, 517, 559, 559, 632, 632, 917], "frequencies_at_zone_boundary_cm-1": {"q = (0, 1/2, 1)": [-118, -36, 52, 53, 57, 116, 160, 193, 212, 234, 240, 274, 306, 319, 360, 366, 397, 434, 449, 454, 464, 470, 476, 495, 504, 538, 547, 639, 863, 888], "q = (1/2, 0, 1/2)": [-117, -117, 118, 118, 143, 143, 149, 149, 213, 213, 251, 251, 340, 340, 372, 372, 398, 398, 431, 431, 467, 467, 514, 514, 573, 573, 593, 593, 875, 875], "q = (0, 0, 3/2)": [-60, -60, 126, 126, 126, 126, 204, 204, 236, 236, 236, 236, 345, 345, 399, 399, 399, 399, 446, 446, 461, 461, 461, 461, 595, 595, 595, 595, 877, 877]}, "dispersion_cm-1": {"(ζ, 0, 0)": {"ζ = 0": [-172, -94, 0, 0, 0, 102, 147, 190, 192, 192, 204, 236, 245, 325, 380, 396, 398, 432, 432, 438, 441, 497, 497, 502, 517, 559, 632, 632, 840, 917], "ζ = 3/4": [-96, -72, 63, 118, 138, 143, 150, 180, 209, 229, 261, 272, 310, 351, 352, 383, 406, 412, 426, 446, 463, 470, 488, 488, 535, 588, 598, 608, 863, 889], "ζ = 3/2": [-118, -36, 52, 53, 57, 116, 160, 193, 212, 234, 240, 274, 306, 319, 360, 366, 397, 434, 449, 454, 464, 470, 476, 495, 504, 538, 547, 639, 863, 888]}, "(ζ, ζ, 0)": {"ζ = 0": [-172, -94, 0, 0, 0, 102, 147, 190, 192, 192, 204, 236, 245, 325, 380, 396, 398, 432, 432, 438, 441, 497, 497, 502, 517, 559, 632, 632, 840, 917], "ζ = 1/3*": [-123, -103, 48, 110, 119, 147, 149, 173, 223, 226, 247, 301, 303, 336, 363, 373, 399, 400, 440, 449, 450, 465, 506, 515, 528, 551, 586, 612, 872, 881], "ζ = 1/2": [-118, -36, 52, 53, 57, 116, 160, 193, 212, 234, 240, 274, 306, 319, 360, 366, 397, 434, 449, 454, 464, 470, 476, 495, 504, 538, 547, 639, 863, 888]}, "(0, 0, ζ)": {"ζ = 0": [-94, -29, 0, 0, 0, 102, 102, 192, 192, 204, 204, 236, 325, 325, 366, 396, 398, 432, 432, 438, 441, 441, 497, 497, 559, 559, 632, 632, 838, 917], "ζ = 3/8*": [-95, -14, 35, 35, 67, 116, 116, 190, 190, 219, 219, 238, 329, 329, 355, 390, 408, 431, 431, 442, 443, 443, 495, 495, 561, 561, 630, 630, 837, 915], "ζ = 3/4*": [-92, 19, 67, 67, 127, 139, 139, 199, 199, 236, 240, 240, 343, 343, 343, 374, 425, 426, 426, 446, 446, 449, 487, 487, 568, 568, 623, 623, 841, 908], "ζ = 3/2": [-60, -60, 126, 126, 126, 126, 204, 204, 236, 236, 236, 236, 345, 345, 399, 399, 399, 399, 446, 446, 461, 461, 461, 461, 595, 595, 595, 595, 877, 877]}}, "density_of_states": {"bin_width_cm-1": 50, "percent_of_modes": [0, 5, 8, 7, 8, 6, 5, 9, 12, 10, 7, 5, 4, 0, 0, 0, 1, 6, 1], "percent_imaginary": 6.7}, "mean_frequency_cm-1": null, "zero_point_energy_meV_per_atom": null, "vibrational_entropy_J_per_K_mol_atoms": null, "isochoric_heat_capacity_J_per_K_mol_atoms": null}, "structure": {"cell": {"a": 5.181, "c": 13.685}, "sites": [["Li", "6a", 0, 0, 0.25], ["Ta", "6b", 0, 0, 0], ["O", "18e", 0.379, 0, 0.25]], "relaxed_in": "r²SCAN", "starting_structure": "a calculated one from the Open Quantum Materials Database"}, "ground_state": {"method": "r²SCAN", "program": "our DFT code", "energy_above_hull_meV_per_atom": 17, "magnetic_order": "none"}, "repeats": [{"of": "harmonic phonons", "report": ["Where the record gives no value, any figure that this repeat has for it isn't a value either.", "VASP repeated the harmonic phonons with r²SCAN, on our DFT code's structure, at all its wavevectors. The Born charges and ε∞ are our DFT code's.", "Stability of the harmonic phonons in r²SCAN: there are imaginary modes at 8 of the 8 wavevectors that were calculated. The lowest mode is 172i cm⁻¹ at Γ. It has 61% of its kinetic energy on Li and 37% on O, and moves the atoms mostly along c. Li moves furthest. So the crystal would distort at 0 K, unless zero-point motion prevents it. Heat can make such a structure stable, which harmonic phonons can't show.", "At Γ the optical modes are at 172i, 99i, 113 (×2), 156, 190 (×2), 204 (×2), 238, 330 (×2), 400, 403, 434 (×2), 437, 455 (×2), 504 (×2), 525, 567 (×2), 640 (×2) and 924 cm⁻¹. That is without the field of a longitudinal wave, which raises no mode above the highest. No mode elsewhere is higher.", "On the zone's boundary, where a wave doubles the cell, the lowest mode at each point is 122i cm⁻¹ at q = (1/2, 0, 1/2), 106i cm⁻¹ at q = (0, 1/2, 1) and 82i cm⁻¹ at q = (0, 0, 3/2). Here q is in the reciprocal axes of the conventional cell.", "The following don't count as values, since they need every mode to be real. With every imaginary mode, which is 6.7% of all, taken as a real one of the same size, the sums over the zone give a mean frequency of 369 cm⁻¹, a zero-point energy of 68.7 meV per atom, and at 298 K an entropy of 19.3 and a heat capacity of 18.8 J/(K·mol of atoms). The lowest gap in the spectrum runs from 646 to 844 cm⁻¹.", "For this check both codes moved the atoms by about 0.025 Å, and not the first run's 0.003, so our test by energy that the electrons kept their state is looser. VASP's energy at rest isn't tested, since the codes' energies can't be compared.", "VASP repeated the forces on our DFT code's structure. VASP finds a mode of 172i cm⁻¹ at Γ, so it gives no value that needs every mode to be real."], "run_times": {"this_calculation": ["Our DFT code, r²SCAN single point, 29 runs: from 20 s (10 atoms, 128 k-points) to 42 s (20 atoms, 64 k-points) on 4 vCPUs (Intel Xeon), summing to 16 min.", "Our DFT code, r²SCAN single point, 33 runs (40 atoms, 32 k-points): 16 to 39 s each on 16 vCPUs (Intel Xeon), summing to 13 min.", "phonopy, phonon spectrum and thermal properties from given force constants (10 atoms): 4 s on 4 vCPUs (AMD EPYC)."]}}], "notes_on_the_results": {"notes": ["There are imaginary modes at 8 of the 8 wavevectors that were calculated. The lowest calculated mode is 172i cm⁻¹ at Γ. It has 57% of its kinetic energy on Li and 40% on O, and moves the atoms mostly along c. Li moves furthest. So the crystal would distort at 0 K, unless zero-point motion prevents it. Heat can make such a structure stable, which harmonic phonons can't show.", "The optical frequencies at Γ are without the shift of the longitudinal modes, which takes none above the highest.", "The sums over the modes don't count as values, since they need every mode to be real. With every imaginary mode, which is 6.7% of all, taken as a real one of the same size, the sums over the zone give a mean frequency of 365 cm⁻¹, a zero-point energy of 67.9 meV per atom, and at 298 K an entropy of 19.6 and a heat capacity of 18.9 J/(K·mol of atoms). The lowest gap in the spectrum runs from 639 to 837 cm⁻¹.", "The remaining notes are on the crystal's structure and ground state.", "The crystal lies 17 meV per atom above another structure of this formula, a measured one (COD 2101846) in space group R3c."]}, "run_times": {"this_property": ["Our DFT code, r²SCAN single point, 30 runs: from 8 s (10 atoms, 128 k-points) to 26 s (20 atoms, 64 k-points) on 4 vCPUs (AMD EPYC), summing to 9.1 min.", "Our DFT code, r²SCAN single point, 33 runs (40 atoms, 32 k-points): 13 to 25 s each on 16 vCPUs (AMD EPYC), summing to 9.3 min.", "Our DFT code, r²SCAN DFPT permittivity and Born charges with their ground state (10 atoms, 108 k-points, further k-points of its own for the field's response): 23 s on 4 vCPUs (AMD EPYC).", "phonopy, phonon spectrum and thermal properties from given force constants (10 atoms): 5 s on 4 vCPUs (AMD EPYC).", "phonopy, phonon density of states from given force constants (10 atoms): 3 s on 4 vCPUs (AMD EPYC).", "phonopy, phonon dispersion from given force constants (10 atoms): 2 s on 4 vCPUs (AMD EPYC).", "Together these used 3.1 vCPU-hours."]}}